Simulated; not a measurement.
{"formula": "Sc6Pt5Al", "space_group": "P2/m", "property": "relaxed structure and formation energy", "method": {"name": "r²SCAN", "program": "our DFT code", "known_error": "On alloys and other crystals with few anions or none in our tests, it missed measured formation enthalpies by 0.05 eV per atom and volumes by 1.5% on average. Its competing phases and elements may have used any of our builds. Put on one zero, their energies agreed within 0.13 meV per atom in nine of ten, but about one magnetic run in fifty ended in another state."}, "notes": ["The values with spin–orbit coupling rest on a further run, with no atom moved. All the others leave it out. In our tests on six compounds, our DFT code and VASP differed by 0.01 eV per atom on average in the coupling's effect on the formation energy.", "The hull is built from a list of measured and predicted phases of these elements, in the same method. Most of those were relaxed by a learned potential and then loosely by DFT, which in a few left the potential's cell as it was.", "In our tests the cohesive energies of 22 transition metals missed by 0.4 eV per atom on average, and a compound carries its elements' errors in proportion.", "The states at the Fermi level are averaged over about 0.1 eV.", "A label such as Sc1 counts that element's sites, in the structure's order.", "The formation energy is relative to hcp Sc (ferromagnetic in r²SCAN, unlike the real metal; the moments lower that metal by about 40 meV per Sc atom), fcc Pt and fcc Al.", "Our list of phases has no other structure of this formula, so none was compared."], "structure": {"cell": {"a": 4.624, "b": 6.577, "c": 7.473, "beta": 107.72}, "sites": [["Sc", "2i", 0, 0.2351, 0], ["Sc", "4o", 0.3286, 0.2526, 0.6589], ["Pt", "1d", 0.5, 0, 0], ["Pt", "2m", 0.1739, 0, 0.3466], ["Pt", "2n", 0.1441, 0.5, 0.2836], ["Al", "1e", 0.5, 0.5, 0]], "relaxed_in": "r²SCAN", "before_relaxation": {"source": "a guess, made by putting other elements into a known structure and scaling its cell", "space_group": "P2/m", "cell": {"a": 4.706, "b": 6.533, "c": 7.482, "beta": 107.97}, "sites": [["Sc", "2i", 0, 0.2418, 0], ["Sc", "4o", 0.3241, 0.2505, 0.6611], ["Pt", "1d", 0.5, 0, 0], ["Pt", "2m", 0.1793, 0, 0.3396], ["Pt", "2n", 0.1688, 0.5, 0.3044], ["Al", "1e", 0.5, 0.5, 0]]}}, "values": {"formation_energy_eV_per_atom": -1.181, "energy_above_hull_meV_per_atom": 49, "cohesive_energy_eV_per_atom": 5.86, "band_gap_eV": 0.0, "states_at_fermi_level_per_eV_per_atom": 0.59, "unenhanced_sommerfeld_coefficient_mJ_per_K2_per_mol_of_atoms": 1.39, "density_g_per_cm3": 9.76, "volume_Å3_per_atom": 18.04, "magnetic_order": "none", "formation_energy_with_spin_orbit_eV_per_atom": -1.163, "band_gap_with_spin_orbit_eV": 0.0, "states_at_fermi_level_with_spin_orbit_per_eV_per_atom": 0.54, "dimensions_of_bonding": 3, "is_polar": false, "nearest_neighbours_Å": {"Sc–Pt": 2.67, "Sc–Al": 2.89}, "neighbours": {"Sc1": "6 Pt (2 at 2.67, 2 at 2.78 and 2 at 2.91 Å), 2 Al at 2.89 Å and 6 Sc at 3.09 to 3.48 Å", "Sc2": "7 Pt at 2.78 to 3.13 Å, 1 Al at 2.92 Å and 6 Sc at 3.23 to 3.37 Å", "Pt1": "8 Sc (4 at 2.78 and 4 at 2.94 Å) and 2 Al at 3.29 Å", "Pt2": "8 Sc (2 at 2.78, 4 at 2.85 and 2 at 2.91 Å) and 6 Pt at 3.18 to 3.39 Å", "Pt3": "8 Sc at 2.67 to 3.13 Å, 2 Al at 3.05 and 3.09 Å and 2 Pt at 3.32 Å", "Al": "8 Sc (4 at 2.89 and 4 at 2.92 Å) and 6 Pt (2 at 3.05, 2 at 3.09 and 2 at 3.29 Å)"}, "lowest_mixture_of_other_formulas": [{"formula": "Sc3Pt2", "space_group": "P-3m1", "share_of_atoms": 0.417, "formation_energy_eV_per_atom": -1.157, "structure_is_from": "OQMD"}, {"formula": "ScPt", "space_group": "Cmcm", "share_of_atoms": 0.333, "formation_energy_eV_per_atom": -1.32, "structure_is_from": "OQMD"}, {"formula": "ScPtAl", "space_group": "Pnma", "share_of_atoms": 0.25, "formation_energy_eV_per_atom": -1.232, "structure_is_by_analogy": true}], "energy_above_that_mixture_meV_per_atom": 49}, "notes_on_the_results": {"notes": ["DFT reaches this structure both by itself and after a learned potential has taken the relaxation's first steps. No distortion of lower symmetry was looked for, except any that an order of spins or orbitals brings, so the crystal may be unstable against one.", "The crystal's structure is within 0.1 Å of space group Cmmm.", "The ScPt in the mixture lies 15 meV per atom below a measured form, which is in space group Pm-3m (COD 1523662).", "No lower state came from starting with parallel or opposed spins."]}, "run_times": {"relaxation_and_ground_state": ["The learned potential PET-MAD, first guess at the structure, which DFT may not use (12 atoms): 16 s on 4 vCPUs (AMD EPYC).", "Our DFT code, r²SCAN single point, 3 runs (12 atoms): from 16 s (54 k-points, spin-polarised) to 17 s (144 k-points, light settings) on 4 vCPUs (AMD EPYC), summing to 50 s.", "Our DFT code, r²SCAN single point, 9 runs (spin-polarised, light settings): from 8 s (12 atoms, 144 k-points) to 21 s (24 atoms, 72 k-points) on 16 vCPUs (AMD EPYC), summing to 2.1 min.", "Our DFT code, r²SCAN relaxation, 3 runs (12 atoms): from 11 s (60 k-points, 7 steps) to 25 s (200 k-points, 8 steps) on 16 vCPUs (AMD EPYC), summing to 57 s.", "Our DFT code, r²SCAN single point with band energies (12 atoms, 192 k-points, bands at 320 k-points): 17 s on 16 vCPUs (AMD EPYC).", "Our DFT code, r²SCAN single point with density of states (12 atoms, 96 k-points, 768-point k-mesh for the density of states): 14 s on 16 vCPUs (AMD EPYC).", "Our DFT code, r²SCAN+SOC single point with density of states (12 atoms, 96 k-points, 768-point k-mesh for the density of states): 30 s on 16 vCPUs (AMD EPYC).", "Together these used 69 vCPU-minutes."]}}